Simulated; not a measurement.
{"series": "Wet etching by peracetic acid, as an oxidant, with 3 further water molecules: Si–GeH₃, with OH or F on the centre", "what_changes": "the number of F groups on the centre", "about": "These values are gathered from the members' own records, and the series may have further members that aren't given here. A pair of members is compared in the methods that have both. The methods disagree on it if two put it in opposite orders, each by more than any stated margin, and it's otherwise too close to tell if one is within that margin. Signs are counted likewise. A percentage is null where the mean size is within the margin. Agreement between methods doesn't show that they're right.", "quantities": [{"quantity": "the free-energy barrier at 25 °C, in kJ/mol, as the largest rise from the separate reactants, their complex or an intermediate", "methods_and_checks": ["Each cluster is a free molecule, whose name gives the bond that breaks after a dash, or as atoms 1 and 2 of its SMILES, and one step's rate isn't a film's etch rate. The functionals' values are def2-TZVPD single points by PySCF 2.15.1, in SMD water unless another continuum is named, on B3LYP-D4's structures, which a learned potential proposed, and with B3LYP-D4's vibrations. Any CCSD(T) is Psi4 1.11's DLPNO, with MP2's correction to the basis limit and ωB97M-V's solvation. The separate reactants are the cluster alone, and the etchant with its waters, each at 1 mol/L but for water, which is pure. Every method's barrier is along the path whose top is the lowest found by ωB97M-V, though it may start from a minimum beside that path, and every method's highest free energy is on that same path, which needn't be the lowest by the other methods. These calculations missed their check against measurements. ωB97M-V's barriers are 13 kJ/mol (17%) off on average for molecules in water, and order 49 of 53 clearly different pairs rightly, but its differences are about as far off as the measured ones are large. Against films' etch rates it's 27 kJ/mol (30%) off for Si, Ge and their compounds, and 44 (54%) too low for metals' oxides. It orders only 24 of 35 clear pairs of films rightly, and wrongly makes nitride faster than silica in dilute HF, and Ge slower than Si in H₂O₂.", "In our oxidations by peroxides, ωB97M-V is on average 14 kJ/mol (about 12% of the barrier) above CCSD(T) at 100 highest saddles whose O–O is over 1.7 Å, by up to 49, but on average level with it at 292 shorter ones. So a barrier with a long O–O is probably too high, and its choice between two mechanisms with unlike O–O lengths is unreliable.", "The products' complex is the lowest oxidised form that was found, which may lie further steps beyond the last saddle."], "members": [{"member": "Si(OH)₃–GeH₃", "note": "Oxidation in several steps.", "ωB97M-V": 81.2, "PBE0-D3(BJ)": 82.2, "LC-ωPBE-D3(BJ)": 91.7, "ωB97M-V in C-PCM": 102.0}, {"member": "Si(OH)₂F–GeH₃", "note": "Oxidation in several steps.", "ωB97M-V": 68.2, "PBE0-D3(BJ)": 54.6, "r²SCAN-D4": 40.3, "LC-ωPBE-D3(BJ)": 85.8, "ωB97M-V in C-PCM": 71.7}, {"member": "Si(OH)F₂–GeH₃", "note": "Oxidation in several steps.", "ωB97M-V": 63.0, "PBE0-D3(BJ)": 48.4, "r²SCAN-D4": 36.6, "LC-ωPBE-D3(BJ)": 81.9, "ωB97M-V in C-PCM": 70.9}, {"member": "SiF₃–GeH₃", "note": "Oxidation in several steps.", "ωB97M-V": 49.5, "PBE0-D3(BJ)": 35.6, "r²SCAN-D4": 26.6, "LC-ωPBE-D3(BJ)": 65.7, "ωB97M-V in C-PCM": 61.5}]}, {"quantity": "the path's highest free energy above the separate reactants at 25 °C, in kJ/mol", "methods_and_checks": ["Each cluster is a free molecule, whose name gives the bond that breaks after a dash, or as atoms 1 and 2 of its SMILES, and one step's rate isn't a film's etch rate. The functionals' values are def2-TZVPD single points by PySCF 2.15.1, in SMD water unless another continuum is named, on B3LYP-D4's structures, which a learned potential proposed, and with B3LYP-D4's vibrations. Any CCSD(T) is Psi4 1.11's DLPNO, with MP2's correction to the basis limit and ωB97M-V's solvation. The separate reactants are the cluster alone, and the etchant with its waters, each at 1 mol/L but for water, which is pure. Every method's barrier is along the path whose top is the lowest found by ωB97M-V, though it may start from a minimum beside that path, and every method's highest free energy is on that same path, which needn't be the lowest by the other methods. These calculations missed their check against measurements. ωB97M-V's barriers are 13 kJ/mol (17%) off on average for molecules in water, and order 49 of 53 clearly different pairs rightly, but its differences are about as far off as the measured ones are large. Against films' etch rates it's 27 kJ/mol (30%) off for Si, Ge and their compounds, and 44 (54%) too low for metals' oxides. It orders only 24 of 35 clear pairs of films rightly, and wrongly makes nitride faster than silica in dilute HF, and Ge slower than Si in H₂O₂.", "In our oxidations by peroxides, ωB97M-V is on average 14 kJ/mol (about 12% of the barrier) above CCSD(T) at 100 highest saddles whose O–O is over 1.7 Å, by up to 49, but on average level with it at 292 shorter ones. So a barrier with a long O–O is probably too high, and its choice between two mechanisms with unlike O–O lengths is unreliable.", "The products' complex is the lowest oxidised form that was found, which may lie further steps beyond the last saddle."], "members": [{"member": "Si(OH)₃–GeH₃", "ωB97M-V": 81.2, "PBE0-D3(BJ)": 82.2, "LC-ωPBE-D3(BJ)": 91.7, "ωB97M-V in C-PCM": 102.0}, {"member": "Si(OH)₂F–GeH₃", "ωB97M-V": 68.2, "PBE0-D3(BJ)": 54.6, "r²SCAN-D4": 40.3, "LC-ωPBE-D3(BJ)": 85.8, "ωB97M-V in C-PCM": 71.7}, {"member": "Si(OH)F₂–GeH₃", "ωB97M-V": 63.0, "PBE0-D3(BJ)": 48.4, "r²SCAN-D4": 36.6, "LC-ωPBE-D3(BJ)": 81.9, "ωB97M-V in C-PCM": 70.9}, {"member": "SiF₃–GeH₃", "ωB97M-V": 49.5, "PBE0-D3(BJ)": 35.6, "r²SCAN-D4": 26.6, "LC-ωPBE-D3(BJ)": 65.7, "ωB97M-V in C-PCM": 61.5}]}, {"quantity": "the free energy of the whole reaction with the neutral reagent, between separate molecules with no explicit water at 25 °C, in kJ/mol", "methods_and_checks": ["Each cluster is a free molecule, whose name gives the bond that breaks after a dash, or as atoms 1 and 2 of its SMILES, and one step's rate isn't a film's etch rate. The functionals' values are def2-TZVPD single points by PySCF 2.15.1, in SMD water unless another continuum is named, on B3LYP-D4's structures, which a learned potential proposed, and with B3LYP-D4's vibrations. Any CCSD(T) is Psi4 1.11's DLPNO, with MP2's correction to the basis limit and ωB97M-V's solvation. The separate reactants are the cluster alone, and the etchant with its waters, each at 1 mol/L but for water, which is pure.", "Against eight measured equilibria, ωB97M-V's net reactions are 28 kJ/mol (109%) too favourable for the four in which HF replaces a borate's OH, and 6 (47%) off on average for the rest."], "members": [{"member": "Si(OH)₃–GeH₃", "ωB97M-V": -473.2, "PBE0-D3(BJ)": -449.8, "r²SCAN-D4": -454.2, "LC-ωPBE-D3(BJ)": -467.8, "CCSD(T)": -477.8, "ωB97M-V in C-PCM": -468.5}, {"member": "Si(OH)₂F–GeH₃", "ωB97M-V": -474.7, "PBE0-D3(BJ)": -452.1, "r²SCAN-D4": -456.6, "LC-ωPBE-D3(BJ)": -469.0, "CCSD(T)": -480.7, "ωB97M-V in C-PCM": -470.9}, {"member": "Si(OH)F₂–GeH₃", "ωB97M-V": -474.9, "PBE0-D3(BJ)": -453.7, "r²SCAN-D4": -459.2, "LC-ωPBE-D3(BJ)": -469.4, "CCSD(T)": -482.0, "ωB97M-V in C-PCM": -471.7}, {"member": "SiF₃–GeH₃", "ωB97M-V": -471.3, "PBE0-D3(BJ)": -450.4, "r²SCAN-D4": -455.8, "LC-ωPBE-D3(BJ)": -466.1, "CCSD(T)": -479.2, "ωB97M-V in C-PCM": -468.8}], "agreement": {"margin": 4.0, "all methods": {"on_each_member's_sign": {"agree": 4, "disagree": 0}, "on_each_pair's_order": {"agree": 0, "disagree": 0, "too_close_to_tell": 6}}, "PBE0-D3(BJ) against ωB97M-V": {"on_each_member's_sign": {"agree": 4, "disagree": 0}, "on_each_pair's_order": {"agree": 0, "disagree": 0, "too_close_to_tell": 6}, "mean_difference": 22.0, "mean_absolute_difference_as_percent_of_the_mean_size": 4.7, "mean_absolute_difference_in_changes_between_members_as_percent_of_their_mean_size": null}, "r²SCAN-D4 against ωB97M-V": {"on_each_member's_sign": {"agree": 4, "disagree": 0}, "on_each_pair's_order": {"agree": 0, "disagree": 0, "too_close_to_tell": 6}, "mean_difference": 17.1, "mean_absolute_difference_as_percent_of_the_mean_size": 3.6, "mean_absolute_difference_in_changes_between_members_as_percent_of_their_mean_size": null}, "LC-ωPBE-D3(BJ) against ωB97M-V": {"on_each_member's_sign": {"agree": 4, "disagree": 0}, "on_each_pair's_order": {"agree": 0, "disagree": 0, "too_close_to_tell": 6}, "mean_difference": 5.45, "mean_absolute_difference_as_percent_of_the_mean_size": 1.2, "mean_absolute_difference_in_changes_between_members_as_percent_of_their_mean_size": null}, "CCSD(T) against ωB97M-V": {"on_each_member's_sign": {"agree": 4, "disagree": 0}, "on_each_pair's_order": {"agree": 0, "disagree": 0, "too_close_to_tell": 6}, "mean_difference": -6.4, "mean_absolute_difference_as_percent_of_the_mean_size": 1.4, "mean_absolute_difference_in_changes_between_members_as_percent_of_their_mean_size": null}, "ωB97M-V in C-PCM against ωB97M-V": {"on_each_member's_sign": {"agree": 4, "disagree": 0}, "on_each_pair's_order": {"agree": 0, "disagree": 0, "too_close_to_tell": 6}, "mean_difference": 3.55, "mean_absolute_difference_as_percent_of_the_mean_size": 0.7, "mean_absolute_difference_in_changes_between_members_as_percent_of_their_mean_size": null}}}]}